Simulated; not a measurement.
{"formula": "BaAg2GeSeS3", "space_group": "P1", "property": "large polarons", "method": {"name": "r²SCAN+rVV10, by Fröhlich's model and Feynman's solution of it, from the band masses, the Born charges and the vibrations at Γ, with the response to a field in r²SCAN", "program": "dft", "known_error": "In our tests on six simple semiconductors and halides, the electrons' coupling lay within 20% of the value that follows from measurements in five (listed by Devreese, arXiv:cond-mat/0004497) and was half of it in CuCl (whose measured phonon we took from memory), and holes, edges of d or f bands and compounds of Pb, Bi or Po weren't tested."}, "notes": ["Spin–orbit coupling is left out. Where an edge is made of the levels of Se, other than s levels, it can change that carrier's mass severalfold, and the other values change with the mass.", "Masses are in electron masses, at the polar phonons' energy from each band edge, and α is the Fröhlich coupling. The model leaves out short-range forces, which can trap a carrier whatever its α.", "Here k is in the reciprocal vectors of the cell that is given.", "The remaining notes are on the crystal's structure and ground state.", "r²SCAN+rVV10 puts Cu's and Ag's filled d levels too high, so such a compound's gap is typically 0.6 to 1.1 eV too narrow, and can close."], "caution": "Some of these results are doubtful; see the notes after them.", "structure": {"cell": {"a": 6.277, "b": 6.322, "c": 6.339, "alpha": 112.53, "beta": 114.52, "gamma": 100.87}, "sites": [["Ag", "1a", 0, 0, 0], ["Ag", "1a", 0.4023, 0.3737, 0.0019], ["Ba", "1a", 0.2057, 0.6828, 0.5144], ["Ge", "1a", 0.6871, 0.1674, 0.4903], ["Se", "1a", 0.0421, 0.5291, 0.8887], ["S", "1a", 0.3405, 0.1977, 0.4896], ["S", "1a", 0.669, 0.1493, 0.1257], ["S", "1a", 0.7282, 0.8301, 0.5014]], "relaxed_in": "r²SCAN+rVV10", "starting_structure": "a calculated one from the Open Quantum Materials Database"}, "values": {"electron_frohlich_coupling": null, "electron_polaron_binding_meV": null, "electron_polaron_mass_m_e": null, "hole_frohlich_coupling": 1.27, "hole_polaron_binding_meV": 28, "hole_polaron_mass_m_e": 0.56, "mean_longitudinal_polar_phonon_meV": 22}, "ground_state": {"method": "r²SCAN+rVV10", "program": "dft", "energy_above_hull_meV_per_atom": 2, "magnetic_order": "none"}, "notes_on_the_results": {"notes": ["ε∞ is 6.29 and ε₀ is 11.6, and 1/ε∞ − 1/ε₀, as a mean over directions, is 0.0721. The longitudinal polar modes that screen most lie between 10 and 49 meV. One mean stands for them only roughly.", "Electrons, at Γ: the conductivity mass is 0.25, and α uses ⟨√m⟩² = 0.26. Summed over the polar modes, α is 0.97, and with a mean phonon of 22 meV the length √(ħ/2mω) is 26.2 Å. The polaron is bound by 21.2 meV, and its mass is 0.30. None of these numbers for the electrons counts as a value, since in r²SCAN+rVV10 another valley at the zone-boundary point k = (0.5, 0.5, −0.5), or a flat stretch of the band, lies within 0.05 eV of their edge, and the model leaves that out.", "Holes, at the zone-boundary point k = (0.5, 0.5, −0.5): the conductivity mass is 0.44, and α uses ⟨√m⟩² = 0.45. Summed over the polar modes, α is 1.27, and with a mean phonon of 22 meV the length √(ħ/2mω) is 19.8 Å. The polaron is bound by 28.0 meV, and its mass is 0.56.", "With so narrow a calculated gap, ε∞ and a light band's mass can be far off, and the polarons' values with them."]}, "run_times": {"this_property": ["r²SCAN+rVV10 finite-difference Γ-point phonons with their ground state (8 atoms, 5×5×5 k-mesh): 2.4 min on 16 vCPUs (AMD EPYC).", "r²SCAN DFPT permittivity and Born charges with their ground state (8 atoms, 5×5×5 k-mesh, further k-points of its own for the field's response): 56 s on 16 vCPUs (AMD EPYC).", "r²SCAN+rVV10 single point with band energies, 5 runs (8 atoms, 5×5×5 k-mesh): from 8 s (bands at 22 k-points) to 18 s (bands at 189 k-points) on 16 vCPUs (AMD EPYC), summing to 60 s.", "Together these used 69 vCPU-minutes."]}}